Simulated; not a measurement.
{"formula": "NaBaP", "space_group": "P-62m", "property": "band gap", "method": {"name": "HSE06, without phonons or spin–orbit coupling, but for the values that name the coupling", "program": "dft", "known_error": "In our tests on 150 semiconductors to which it gave 1 to 4 eV, HSE06 missed the measured gap by 0.3 eV on average, and was up to about 1 eV too narrow in ionic ones."}, "structure": {"cell": {"a": 7.902, "c": 4.67}, "sites": [["Na", "3f", 0.2417, 0, 0], ["Ba", "3g", 0.5859, 0, 0.5], ["P", "1b", 0, 0, 0.5], ["P", "2c", "1/3", "2/3", 0]], "relaxed_in": "r²SCAN+rVV10", "starting_structure": "a measured one from the Crystallography Open Database"}, "values": {"band_gap_eV": 1.55, "gap_type": "direct", "valence_top_at": "Γ", "conduction_bottom_at": "Γ", "least_direct_gap_eV": 1.55, "band_gap_with_spin_orbit_eV": 1.55}, "ground_state": {"method": "r²SCAN+rVV10", "program": "dft", "energy_above_hull_meV_per_atom": 0, "band_gap_eV": 1.21, "magnetic_order": "none"}, "notes_on_the_results": {"notes": ["Spin–orbit coupling doesn't change the gap in r²SCAN on this structure, and so is taken not to change HSE06's."]}, "run_times": {"this_property": ["HSE06 single point with band energies (9 atoms, 96 k-points, bands at 2 k-points): 21 s on 16 vCPUs (AMD EPYC).", "r²SCAN single point, 2 runs (9 atoms): 6 s (45 k-points) and 11 s (200 k-points) on 4 vCPUs (AMD EPYC).", "r²SCAN single point with band energies, 2 runs (9 atoms, 45 k-points): 8 s (bands at 3 k-points) and 15 s (bands at 52 k-points) on 4 vCPUs (AMD EPYC).", "r²SCAN+SOC single point with band energies (9 atoms, 45 k-points, with a search for the band edges over many further k-points): 15 s on 16 vCPUs (AMD EPYC).", "Together these used 12 vCPU-minutes.", "Of these, the runs added for a study of the band edges with spin–orbit coupling (methods run: r²SCAN, r²SCAN+SOC) used 6.7 vCPU-minutes.", "A calculation may also rest on runs that weren't added for it."]}}